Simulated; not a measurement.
{"step": "TiCp2* → Ti(cyclo[CCHCHCHCH])(Cp)* + H*", "abbreviations": {"Cp": "cyclopentadienyl, C5H5"}, "face": "TiN(100)", "about": "Part of a network of reactions for the thermal atomic layer deposition of TiN on itself. The slab was cut from the crystal at rev-vdW-DF2's lattice (a = 4.230 Å), and is 6.4 Å thick, with its lowest 50% of atoms held and N and Ti outermost. In rev-vdW-DF2 it had the lowest surface energy of 6 endings with the film's own formula, of 6 low-index faces that aren't polar, each in its smallest cell. In rev-vdW-DF2's tests of this slab with Cl, CO and an adatom, a finer k-mesh than the energies' moved an energy of adsorption by up to 0.03 eV (1.4%), a wider cell (where the site was the same) by 0.010 eV (0.5%), and more held layers by 0.12 eV (6.2%), where the percentages are of those energies' mean size. Its low work function can bring the program's warning of density in the vacuum, but 7.5 Å more vacuum moved the energies of NH₃, NH₂ and Br by under 0.001 eV (0.1% of their binding). Vibrations are taken on a rigid slab, so by the reduced mass the stretch of a bond to one of its N, other than H's, can be a quarter or more too low.", "method": "Plane-wave PAW DFT in our DFT code. rev-vdW-DF2 made the structures and vibrations, from starts that learned potentials proposed, and r²SCAN+rVV10, optB88-vdW and RPBE are single points on those structures. optB88-vdW is close kin to rev-vdW-DF2, so their agreement shows little, and RPBE has no dispersion, so it binds large fragments too weakly. A star marks what is adsorbed. Each fragment is alone in its cell on a clean face, where a film that grows is crowded and rough. Energies are electronic, with no zero-point energy unless they say so. The slab is Ti60N60, with its lowest 60 atoms held, in a cell of 1.34 nm² by 25 Å, with a dipole correction. Its k-mesh is 2×2 shifted for structures and 2×2 shifted for energies, which are extrapolated from a Gaussian smearing of 0.2 eV. Each energy had a search for lower electronic states. rev-vdW-DF2's also tested for a magnet, and the other methods have spin only where it found one. Wavenumbers are with the slab held still, so by the reduced mass the stretch of a bond to one of its atoms is too low, by up to about half where that atom is much the lighter. Reactants and products are each at their lowest found, and apart, from runs that aren't among those timed here. Atoms count as bonded within 1.22 times the sum of their covalent radii plus 0.1 Å, and hollows of different stacking aren't told apart.", "search": "The learned potential PET-MAD began 18 scans and 40 guesses with the bonds half made, and refined the lowest, which it also tried at 24 other places. Another learned potential climbed from 32 copies of the lowest tops. DFT tried 1 of the lowest paths, and a lower one may exist. Moves between sites and conformers are taken to be faster than the step. One calculator jumped between all these structures, which is the likely cause of any warning on its trajectory's energy.", "known_errors": ["Against 15 barriers of small molecules on Ru, Rh, Ir and NiAl, derived from measurements (three are those of functionals that match molecular beams, one of them RPBE), the mean absolute error was 0.41 eV (46% of the mean size) in rev-vdW-DF2, 0.50 (55%) in r²SCAN+rVV10, 0.35 (39%) in optB88-vdW and 0.16 (18%) in RPBE. On average rev-vdW-DF2 put the 7 from the gas 0.56 eV (77%) too low, the 5 splittings on the surface 0.29 eV (31%) too low and the 3 recombinations 0.28 eV (22%) too high. In rev-vdW-DF2, 29 differences between them of over 0.2 eV (0.87 on average) were 58% off, and 86% had the right sign. So rev-vdW-DF2 missed our pass mark (0.2 eV and 25%, with differences under 50% off and 85% right in sign). RPBE met it. Trends between faces are barely tested. No measured case had a halogen, a precursor or a large ligand, or was on Mo or a silicide.", "In all 26 whole reactions that were checked against tabulated enthalpies (of metal halides, carbonyls and RuO₄), all four methods put the way from the gaseous precursor to the film too far uphill, by a mean 1.6 to 1.9 eV a molecule (47% to 57% of the mean size). Their spread doesn't show this error, and how it's shared among the steps is unknown.", "A random 162 steps were searched again on PET-MAD alone, about three times as hard and from another seed. In rev-vdW-DF2 its top was over 0.1 eV lower (about 14% of a typical barrier) in 24, and that much higher in 11. Only 10 of the lower ones were converged saddles that lead to the products, and those were at most 0.5 eV lower.", "As a test of the program alone, VASP made r²SCAN+rVV10 single points on the same structures for 1099 steps of smaller fragments without spin. Its barriers differed from our DFT code's by a mean 0.004 eV (0.6% of their mean size), and by at most 0.03."], "outcome": "The top is a saddle that was converged on DFT's forces, with a negative curvature along its mode. DFT relaxations from its two sides gave the structures before and after it. Those could stop at 0.05 eV/Å, so either may be a shelf and no true minimum.", "top_above_the_reactants_eV": {"rev-vdW-DF2": 0.71, "r²SCAN+rVV10": 0.64, "optB88-vdW": 0.77, "RPBE": 0.68, "range": "0.13 eV, 19% of their mean size (0.13 eV without RPBE)"}, "reaction_energy_eV": {"rev-vdW-DF2": 0.33, "r²SCAN+rVV10": 0.03, "optB88-vdW": 0.23, "RPBE": 0.14, "range": "0.30 eV, 164% of their mean size (0.30 eV without RPBE)", "signs": "too near zero to tell"}, "rates": {"about": "By transition-state theory, at kT/h over the highest in free energy of the top and the two sides, with no tunnelling, diffusion or count of equivalent paths. Where two fragments meet, a constant is per site, and is to be multiplied by both coverages. The adsorbate's atoms vibrate harmonically on a rigid slab, with imaginary modes and those under 50 cm⁻¹ raised to that, which understates the entropy of what is loosely bound.", "°C": [200, 300, 400], "forward": {"rev-vdW-DF2_zero_point_change_to_the_top_eV": -0.12, "rev-vdW-DF2_prefactor_over_the_top_at_300_°C_per_s": "4.1e+12", "log10_rate_constant_per_s": {"rev-vdW-DF2": [6.3, 7.5, 8.3], "r²SCAN+rVV10": [7.1, 8.1, 8.8], "optB88-vdW": [5.7, 7.0, 7.8], "RPBE": [6.7, 7.8, 8.5], "range": [1.4, 1.1, 1.0], "range_without_RPBE": [1.4, 1.1, 1.0]}}, "backward": {"rev-vdW-DF2_zero_point_change_to_the_top_eV": 0.01, "rev-vdW-DF2_prefactor_over_the_top_at_300_°C_per_s": "5.5e+12", "log10_rate_constant_per_s": {"rev-vdW-DF2": [8.6, 9.3, 9.8], "r²SCAN+rVV10": [6.2, 7.3, 8.2], "optB88-vdW": [6.9, 7.9, 8.7], "RPBE": [6.9, 7.9, 8.7], "range": [2.4, 2.0, 1.6], "range_without_RPBE": [2.4, 2.0, 1.6]}}}, "in_rev-vdW-DF2": {"apart": {"TiCp2*": "Ti to 1 N and 4 Ti; C to 1 Ti (×2); H to 1 Ti (×2)", "Ti(cyclo[CCHCHCHCH])(Cp)*": "Ti to 1 N and 4 Ti; C to 1 Ti (×2); H to 1 Ti", "H*": "H to 1 Ti"}, "along_the_path": {"before": {"eV_against_the_top_on_the_structures_mesh": -0.72, "parting_C2–H3_Å": 1.1, "bonded": "Ti to 1 N and 4 Ti; C to 1 Ti (×2); H to 1 Ti (×2)"}, "top": {"eV_against_the_top_on_the_structures_mesh": 0.0, "parting_C2–H3_Å": 1.51, "bonded": "Ti to 1 N and 4 Ti; C to 1 Ti (×2); H to 1 N and 1 Ti; H to 1 Ti"}, "after": {"eV_against_the_top_on_the_structures_mesh": -0.13, "parting_C2–H3_Å": 1.97, "bonded": "Ti to 1 N and 4 Ti; C to 1 Ti (×2); H to 1 N; H to 1 Ti"}}, "at_the_top": {"bonds_to_the_slab_Å": {"Ti1–N(s)": [2.21], "Ti1–Ti(s)": [3.13, 3.3, 3.3, 3.37], "C2–Ti(s)": [2.21], "H3–N(s)": [1.26], "H3–Ti(s)": [1.94], "C12–Ti(s)": [2.55], "H13–Ti(s)": [2.09]}, "own_bonds_Å": {"Ti1–C2": 2.28, "Ti1–C4": 2.37, "C2–C4": 1.44, "Ti1–C6": 2.52, "C4–C6": 1.41, "Ti1–C8": 2.52, "C6–C8": 1.42, "Ti1–C10": 2.36, "C2–C10": 1.44, "C8–C10": 1.41, "Ti1–C12": 2.42, "Ti1–C14": 2.43, "C12–C14": 1.43, "Ti1–C16": 2.44, "C14–C16": 1.41, "Ti1–C18": 2.44, "C16–C18": 1.43, "Ti1–C20": 2.43, "C12–C20": 1.43, "C18–C20": 1.41}, "bader_charge_e": 0.12, "bader_charges_e": {"Ti1": 1.4, "C2": -0.51, "C4": -0.18, "C6": -0.12, "C8": -0.11, "C10": -0.18, "C12": -0.27, "C14": -0.15, "C16": -0.12, "C18": -0.12, "C20": -0.15}, "work_function_eV": {"clean": 3.18, "with_it": 3.05}, "d_band_centre_of_the_bonded_atoms_when_clean_eV": 0.79, "moment_of_the_cell_μB": 1.13, "largest_move_of_a_slab_atom_Å": 0.18, "wavenumbers_cm-1": "1220i 49 66 82 96 125 154 169 189 207 230 274 277 294 342 374 580 589 599 634 755 764 771 789 820 822 824 834 846 853 878 905 967 985 1006 1007 1026 1032 1038 1043 1059 1128 1134 1178 1228 1287 1337 1348 1369 1402 1409 1413 1428 1461 2949 3112 3116 3126 3137 3138 3141 3155 3167", "structure_Å": "Ti1 0.00 0.00 2.38; C2 1.93 -1.17 2.09; H3 2.93 -1.76 1.12; C4 1.11 -2.03 2.90; H5 0.67 -2.97 2.58; C6 1.00 -1.46 4.19; H7 0.45 -1.88 5.03; C8 1.73 -0.24 4.20; H9 1.84 0.42 5.05; C10 2.30 -0.06 2.92; H11 2.93 0.77 2.61; C12 -2.07 1.25 2.44; H13 -2.80 1.67 1.73; C14 -1.10 2.03 3.14; H15 -0.75 3.01 2.84; C16 -0.75 1.32 4.30; H17 -0.04 1.65 5.05; C18 -1.48 0.10 4.32; H19 -1.44 -0.66 5.10; C20 -2.29 0.04 3.17; H21 -3.00 -0.74 2.91; Ti(s) -1.94 1.17 -0.11; Ti(s) 0.98 1.94 -0.10; Ti(s) -1.25 -1.78 -0.09; Ti(s) 1.64 -0.98 -0.10; N(s) -0.14 0.08 0.18; N(s) 3.52 -2.11 0.06"}}, "notes": ["Whatever has over nine atoms other than H is in a wider cell than the rest. Each energy is taken against its own cell's clean slab."], "run_times": ["a search for a fragment's poses with the learned potential PET-MAD (141 atoms): 1,121 s on 16 vCPUs (Intel Xeon).", "a search for a step's saddles with the learned potential PET-MAD (141 atoms): 2,075 s on 16 vCPUs (Intel Xeon).", "rev-vdW-DF2 search for a saddle and its ends in our DFT code, with the learned potential PET-MAD choosing the steps (141 atoms): 1,810 s on 16 vCPUs (AMD EPYC).", "rev-vdW-DF2 relaxation of a slab in our DFT code (120 atoms): 53 s on 16 vCPUs (AMD EPYC).", "rev-vdW-DF2 single point on a slab in our DFT code, with a search for lower electronic states, 3 runs (120 to 141 atoms): 85 to 949 s each on 16 vCPUs (AMD EPYC, Intel Xeon).", "r²SCAN+rVV10 single point on a slab in our DFT code, with a search for lower electronic states, 2 runs (120 to 141 atoms): 297 to 499 s each on 16 vCPUs (AMD EPYC, Intel Xeon).", "optB88-vdW single point on a slab in our DFT code, with a search for lower electronic states, 2 runs (120 to 141 atoms): 63 to 306 s each on 16 vCPUs (AMD EPYC).", "RPBE single point on a slab in our DFT code, with a search for lower electronic states, 2 runs (120 to 141 atoms): 45 to 2,903 s each on 16 vCPUs (Intel Xeon).", "searches for saddles and their ends with a learned potential, and not DFT (141 atoms): 20 s on one shared H100.", "rev-vdW-DF2 force constants of an adsorbate by finite differences in our DFT code, 4 runs (141 atoms): 1,616 to 4,166 s each on 16 vCPUs (AMD EPYC, Intel Xeon)."]}